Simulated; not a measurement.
{"formula": "Rb3Ti3P7S25", "space_group": "P6_3", "property": "pair of antisites", "of": {"defect": "Rb and Ti on each other's sites", "charge": 0}, "method": {"name": "r²SCAN+rVV10 supercell, relaxed in a fixed cell", "program": "dft", "known_error": "It wasn't checked against measurement; in our tests larger cells changed it by up to 0.52 eV, and may change it by more where the two atoms aren't neighbours or leave their sites."}, "notes": ["Only the neutral defect was calculated, though in a crystal with a gap a charged one may cost less.", "The remaining notes are on the crystal's structure and ground state.", "The gap in r²SCAN+rVV10 is typically 20 to 30% too narrow, by our tests."], "caution": "Some of these results are doubtful; see the notes after them.", "values": {"energy_to_exchange_two_nearby_atoms_eV": null}, "structure": {"cell": {"a": 18.299, "c": 6.825}, "sites": [["Rb", "6c", 0.1222, 0.5161, 0], ["Ti", "6c", 0.082, 0.7734, 0.6086], ["P", "2b", "1/3", "2/3", 0.5024], ["P", "6c", 0.0632, 0.2588, 0.3896], ["P", "6c", 0.1308, 0.6374, 0.5053], ["S", "2b", "1/3", "2/3", 0.7875], ["S", "6c", 0.0629, 0.8198, 0.9222], ["S", "6c", 0.0673, 0.8704, 0.3979], ["S", "6c", 0.07, 0.3163, 0.1271], ["S", "6c", 0.0742, 0.6838, 0.3272], ["S", "6c", 0.085, 0.5151, 0.5074], ["S", "6c", 0.1181, 0.3471, 0.6039], ["S", "6c", 0.138, 0.6908, 0.772], ["S", "6c", 0.2542, 0.7028, 0.3604]], "relaxed_in": "r²SCAN+rVV10", "starting_structure": "a calculated one from the Open Quantum Materials Database"}, "ground_state": {"method": "r²SCAN+rVV10", "program": "dft", "energy_above_hull_meV_per_atom": 0, "magnetic_order": "none"}, "notes_on_the_results": {"notes": ["Its energy isn't settled. Of the 119 atoms over 5.1 Å away, it moves 1 by more than the 0.5 Å that is allowed. The largest such move is Rb's 0.58 Å, so the supercell may be too small for it, or the crystal unstable. In a supercell of 152 atoms that repeats every 13.7 Å, the calculation gave 3.68 eV for the exchange of Rb–Ti (4.77 Å). A lone swap's energy in this crystal may be very different, so nothing here counts as a value. A learned potential (PET-OMat) gave DFT its first guess."]}, "run_times": {"this_property": ["Choice of a supercell: 2 s on 16 vCPUs (AMD EPYC).", "The learned potential PET-OMat, relaxations of a supercell with an antisite pair (152 atoms, 1 defect position): 4.2 min on 16 vCPUs (AMD EPYC).", "r²SCAN+rVV10 relaxation in a fixed cell, 2 runs (152 atoms, 2 k-points): 77 s (8 steps) and 4.7 min (25 steps) on 16 vCPUs (AMD EPYC).", "r²SCAN+rVV10 single point, 5 runs: from 15 s (76 atoms, 4 k-points) to 1.8 min (152 atoms, 2×2×2 k-mesh) on 16 vCPUs (AMD EPYC), summing to 4.8 min.", "Together these used 4.0 vCPU-hours.", "Its runs, timed or not, include those on the perfect crystal."]}}